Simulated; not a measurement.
{"film": "amorphous In–Ga–Zn oxide (In:Ga:Zn = 1:1:2)", "defect": "one added H", "method": "Plane-wave PAW DFT in VASP 6.6.1, with the potentials In_d, Ga_d_GW, Zn, O and H, at 450 eV, in a periodic amorphous cell of about 72 metal atoms, made self-consistent at the one k-point (¼, ¼, ¼). Each run begins with a rough one in PBEsol, which in a charged cell gives a BRMIX warning, as it starts from neutral atoms. Every run is a single point at a structure that r²SCAN relaxed in our DFT code, in a cell that a learned potential had quenched. A defect's structure is a minimum from a search about one site. It needn't be the lowest there, nor its charge the stable one. The cell has one defect for about 100 O, and a uniform background cancels any charge. Its O are matched to the perfect film's by the least movement, which also names any vacant site, and a distance from the defect is from the nearest of that site and its H. r²SCAN and LAK are meta-GGAs, and HSE06 is a screened hybrid. A shift is a core electron's binding energy, as XPS sees it, less its element's mean in the perfect cell. An initial-state shift has no hole, and is that of the depth of r²SCAN's 1s level, for the metals too. A shift with the hole comes from the cost in total energy of taking an electron from one atom's O 1s, In 3d, Ga 2p or Zn 2p shell and out of the cell, while the valence electrons relax, without spin, and the atoms and the other core electrons are held. That cost less the 1s level's depth is set against its mean over eight O, or two atoms of that metal, drawn at random from the perfect cell, and the difference is added to the initial-state shift. A defect's cell is aligned with the perfect one on the levels of the half of the atoms that lie furthest from the defect. The atoms described are any hydroxyl's O, the nearest metal to any H on metal and, where electrons are trapped, the nearby metal or pair of metals whose spheres gain most s electrons in r²SCAN. Beside an H, those must also match the metals that hold the electrons in our DFT code. If that leaves no O or no metal, the most changed one is added, which is that within 4 Å whose 1s level the defect moves most, up or down. In, Ga and Zn count as bonded to O within 2.65, 2.35 and 2.5 Å, and to H within 2.45, 2.2 and 2.25, and H to O within 1.3.", "film's_making": "The film is modelled by 8 cubic, periodic and stoichiometric cells of 162 atoms, with no surface and no hydrogen of their own. A learned potential cooled each from a melt, at 30 K/ps from 1,900 to 700 K, at no pressure. Most compositions were cooled more slowly, but those like this one then tend to crystallise. r²SCAN relaxed the cells to zero pressure, though a cube keeps a shear stress of about 1 GPa, and aged them: it put a vacancy (neutral, and +2) or a proton at each O, or a hydride beside each metal atom, relaxed, undid that and relaxed again, and kept any form that was over 0.04 eV lower with no O–O or metal–metal bond. A wider search can still find lower ones. A sputtered or ALD film isn't made so, and its structure may differ.", "known_errors": "An initial-state shift can have the wrong sign beside a defect: in our first 450 or so defects, r²SCAN's hole added 0.4 to 1.0 eV at a hydroxyl, and took 0.3 to 1.0 eV from a metal with trapped electrons, 0.2 ± 0.1 from a hydride's metal and 0.1 ± 0.2 from an O beside a vacancy. Beside a charged defect that was alone, with no free carriers, the shifts would be roughly 0.2 eV higher for each positive charge and lower for each negative one, which can be 100% of them, and that isn't added. The few drawn atoms leave the zero of the shifts with a hole unsure by about 0.04 eV, or 8% of a shift of 0.5 eV. In five defects' cells, a cutoff of 600 eV or four k-points moved r²SCAN's shifts by at most 0.01 eV, or 2% of their mean size. Between gases, such shifts were within about 5% of those of PySCF with all electrons, though each metal had only two or three gases. No larger cell was tried, and no second code has repeated a film.", "lab_check": "Against hydroxyls' measured O 1s shifts in eight crystalline hydroxides and oxyhydroxides, r²SCAN's were 14% (0.16 eV) off on average, mostly too small, which passes our bar of 25%. LAK's and HSE06's were 12% off. In amorphous InGaZnO₄, ZnGa₂O₄ and ZnAl₂O₄, seven separations of O 1s from a metal's line, less the same in that metal's own oxide, were 92% (0.23 eV) off in r²SCAN, which misses that bar, though the sources themselves scatter by 0.1 to 0.3 eV. The shifts of metal–metal bonds in GaSe and InSe had the right sign and were 33% too small, but are too few for a test. No shift at a vacancy or a hydride was checked.", "series": "XPS shifts: added H atoms in amorphous In–Ga–Zn oxide (In:Ga:Zn = 1:1:2)", "cell": {"name": "cell 7, site 89", "atoms_with_no_defect": "In18 Ga18 Zn36 O90", "side_Å": 12.91, "film's_density_g/cm³": 5.67}, "charge": "−1", "hydrogen_is": "a hydroxyl", "atoms_within_4_Å_of_the_defect_or_described_below,_by_their_numbers_in_this_cell,_xyz_in_Å": "H 162: 0.00 0.00 0.00; O 120: -0.11 -0.66 -0.73; O 92: -0.11 1.01 1.33; Zn 68: 0.47 -2.43 -0.03; Zn 37: -0.46 -0.56 2.46; O 75: -1.19 1.89 -1.30; Zn 47: 0.82 2.23 -1.07; Zn 45: 1.66 -0.64 -1.93; In 6: -2.04 -0.15 -1.79; In 17: -1.94 1.90 0.79; O 89: -2.96 0.15 0.10; O 156: 2.34 1.13 -1.52; O 109: 0.08 -2.40 2.00; O 135: 2.27 -2.10 -0.83; O 100: -1.80 -2.25 -2.08; O 132: 1.89 3.01 0.49; In 15: 0.78 2.67 2.32; O 142: 0.61 -0.97 -3.59; O 136: -2.16 0.61 3.03; Ga 29: 3.10 -0.42 2.37; In 2: 2.11 -2.84 2.87", "about_this_form": ["In r²SCAN this form's highest filled level lies over the conduction edge or within 0.3 eV of it, so in a larger cell the band may take its electrons.", "Its H is bonded as at charge +1, and metals nearby trap the two further electrons. Except in Ga-rich films with no In, such forms nearly always lie over their site's form at +1 in HSE06, even with the Fermi level at the conduction edge.", "The film doesn't go back once this defect is undone, so its changes include a lasting rearrangement."], "atoms": [{"line": "O 1s of atom 120", "is": "a hydroxyl's O", "neighbours_(and_how_many_O_each_metal_has)": "Zn at 1.99 Å (4 O), Zn at 2.14 Å (5 O), In at 2.26 Å (5 O); H at 0.989 Å", "from_the_defect_Å": 0.99, "in_the_perfect_film": "Ga at 1.79 Å (4 O), Zn at 2.05 Å (4 O), In at 2.15 Å (5 O), Zn at 2.39 Å (4 O)", "moved_from_there_Å": 3.37, "initial-state_shift_in_r²SCAN_eV": 0.02, "of_which_the_change_from_the_perfect_film_eV": 0.49, "shift_with_the_hole_eV": {"r²SCAN": 0.55, "LAK": 0.65, "HSE06": 0.53}}, {"line": "Ga 2p of atom 29", "is": "a metal with a share of the trapped electrons", "neighbours": "O at 1.85, 2.00 and 2.00 Å; nearest metal In at 2.67 Å", "from_the_defect_Å": 3.93, "in_the_perfect_film": "O at 1.79, 1.80, 1.89 and 1.92 Å; nearest metal In at 3.01 Å", "moved_from_there_Å": 0.32, "s_electrons_gained_in_r²SCAN": 0.13, "initial-state_shift_in_r²SCAN_eV": 0.2, "of_which_the_change_from_the_perfect_film_eV": 0.21, "shift_with_the_hole_eV": {"r²SCAN": -0.58, "LAK": -0.59, "HSE06": -0.64}}, {"line": "In 3d of atom 2", "is": "a metal with a share of the trapped electrons", "neighbours": "O at 2.11, 2.12, 2.25 and 2.44 Å; nearest metal Ga at 2.67 Å", "from_the_defect_Å": 4.56, "in_the_perfect_film": "O at 2.06, 2.09, 2.15, 2.27 and 2.30 Å; nearest metal Zn at 3.02 Å", "moved_from_there_Å": 0.25, "s_electrons_gained_in_r²SCAN": 0.07, "initial-state_shift_in_r²SCAN_eV": 0.3, "of_which_the_change_from_the_perfect_film_eV": 0.21, "shift_with_the_hole_eV": {"r²SCAN": -0.3, "LAK": -0.31, "HSE06": -0.36}}], "other_atoms_within_4_Å": {"columns": "the atom (and its neighbours), its distance from the defect in Å, its initial-state shift in r²SCAN, and the change in that from the perfect film, in eV", "rows": ["O 92 (In2Zn, was In2Zn2) 1.67 -0.26 -0.08", "Zn 68 (4 O) 2.47 -0.47 -0.76", "Zn 37 (4 O) 2.56 0.16 0.16", "O 75 (In2Zn2) 2.59 -0.15 0.03", "Zn 47 (4 O, was 5 O) 2.61 0.02 0.10", "Zn 45 (5 O, was 4 O) 2.62 -0.75 -0.59", "In 6 (5 O) 2.72 0.07 -0.02", "In 17 (6 O) 2.82 0.20 0.17", "O 89 (In2Ga) 2.96 0.01 0.04", "O 156 (In2Zn2) 3.01 -0.10 -0.14", "O 109 (InZn3) 3.13 0.18 0.30", "O 135 (GaZn2) 3.20 -0.69 -0.54", "O 100 (In3) 3.56 -0.35 -0.24", "O 132 (In2GaZn) 3.59 -0.17 0.09", "In 15 (6 O) 3.62 -0.14 -0.01", "O 142 (In3Zn) 3.77 -0.34 -0.22", "O 136 (InGaZn2, was InGaZn) 3.77 0.01 0.23"]}, "initial-state_shifts_in_r²SCAN_of_the_cell's_89_O_other_than_a_hydroxyl's": {"mean_change_from_the_perfect_film_of_the_10_within_4_Å_eV": -0.05, "greatest_eV": {"here": 0.86, "at_the_same_sites_in_the_perfect_film": 0.88}, "number_over_+0.8_eV": {"here": 1, "at_the_same_sites_in_the_perfect_film": 2}}, "rough_addition_to_the_shifts_beside_the_defect_if_it_were_alone,_with_no_background_or_free_carriers,_as_a_point_charge_in_the_film's_calculated_static_permittivity_eV": -0.23, "mean_seconds_for_one_hole_on_16_vCPUs,_with_the_last_two_starting_from_r²SCAN's_orbitals": {"the start in PBEsol": 242, "r²SCAN": 420, "LAK": 533, "HSE06": 2528}, "run_times": ["r²SCAN ground state, with core levels and field gradients, in VASP, 2 runs (162 to 163 atoms): 656 to 710 s each on 16 vCPUs (AMD EPYC).", "single points with a core hole in r²SCAN, then LAK, then HSE06, in VASP, 3 runs (163 atoms): 3,392 to 4,239 s each on 16 vCPUs (AMD EPYC).", "LAK ground state, with core levels and field gradients, in VASP (163 atoms): 631 s on 16 vCPUs (AMD EPYC).", "HSE06 ground state, with core levels and field gradients, in VASP (163 atoms): 3,803 s on 16 vCPUs (Intel Xeon)."]}